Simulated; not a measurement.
{"formula": "BaMgBiF", "space_group": "P4/nmm", "property": "point defect", "of": {"defect": "O on Bi's site"}, "method": {"name": "HSE06 supercell at one k-point, with the atoms held where r²SCAN+rVV10 left them after a search in PBEsol, and corrected for its size", "program": "VASP 6.6.1, with our DFT code for the band gap and the permittivities, and pydefect 0.10.1 for the correction"}, "notes": ["Charges from +1 to −1 were calculated, in a supercell of 48 atoms whose images lie 10.4 Å apart. There, at one mean-value k-point, away from Γ, VASP relaxed ten defect structures with PBEsol, and then, with r²SCAN+rVV10, the best at each charge that the defect held. A relaxation stops, often at its first step in the second functional, once it is predicted to gain under 4 meV more in the first or 8 meV in the second, and that gain is counted. One that runs out of steps may have up to 50 meV left. The size correction (after Kumagai and Oba) uses a static permittivity of 14.4 to 15.7 by axis.", "Only the nearest neighbours are listed, so longer bonds may be left out.", "The remaining notes are on the crystal's structure and ground state.", "Without spin–orbit coupling, the gap in r²SCAN+rVV10 of a compound of Pb, Bi or Po can be far wider than the real one, as it is in PbTe and Bi₂Te₃.", "With spin–orbit coupling a gap in r²SCAN+rVV10 is usually too narrow, so it needn't be nearer the real one than the gap without."], "structure": {"origin_choice": 2, "cell": {"a": 4.656, "c": 9.748}, "sites": [["Ba", "2c", 0.25, 0.25, 0.3655], ["Mg", "2a", 0.75, 0.25, 0], ["Bi", "2c", 0.25, 0.25, 0.8156], ["F", "2b", 0.75, 0.25, 0.5]], "relaxed_in": "r²SCAN+rVV10", "starting_structure": "a calculated one, made by putting other elements into a structure from the Materials Project or the Crystallography Open Database and relaxing it with the learned potential PET-OMat"}, "values": {"host_band_gap_eV": 1.5, "stable_charges": [1, 0], "transition_levels": [{"charges": "+1/0", "above_valence_band_eV": 1.34, "below_conduction_band_eV": 0.16}]}, "ground_state": {"method": "r²SCAN+rVV10", "program": "our DFT code", "energy_above_hull_meV_per_atom": 0, "magnetic_order": "none"}, "notes_on_the_results": {"notes": ["VASP then ran HSE06 on three of the defect's structures and on the perfect cell, with the atoms held. Those are the states that were stable in r²SCAN or might become so, and the hybrid hasn't tested any other charge. The valence-band top is the perfect cell's highest level, moved by r²SCAN's step from its k-point to the true top, and the gap of 1.5 eV is HSE06's by our DFT code. These values leave out spin–orbit coupling, which narrows the ground state's gap by 0.56 eV.", "As the Fermi level rises through the gap, the defect's charge goes from +1 to 0. (+1/0) lies 1.34 eV above the valence-band top and 0.16 eV below the conduction-band bottom. No negative state was found to be stable in the gap (though the crossing (0/−1) lies only 0.10 eV inside the conduction band).", "Counting from the valence-band top, the study from r²SCAN+rVV10's energies, in the same gap, has (+1/0) at 1.26 eV.", "At a charge of +1, it has 4 Mg at 2.10 Å, where Bi had 4 Mg at 2.94 Å and 4 Ba at 3.74 Å (of which 4 Ba are now 4.76 Å away), and lies 1.5 Å off the site. At a charge of 0, with one unpaired electron and 61% of the atoms' spin on one O, two Bi, two Ba and one Mg, it has 4 Mg at 2.04 to 2.09 Å, where Bi had 4 Mg at 2.94 Å and 4 Ba at 3.74 Å (of which 4 Ba are now 4.74 to 4.81 Å away), and lies 1.7 Å off the site."], "on_the_method": {"known_error": "Twenty donors' levels were 0.13 eV from measured ones on average, but the eight deeper than 0.1 eV were 0.3 off and the worst 1.2."}}, "run_times": {"this_property": ["Our DFT code, r²SCAN single point, 2 runs (8 atoms): 9 s (75 k-points) and 16 s (192 k-points) on 4 vCPUs (AMD EPYC).", "Our DFT code, r²SCAN single point with band energies, 2 runs (8 atoms, 75 k-points): 7 s (bands at 3 k-points) and 25 s (bands at 58 k-points) on 4 vCPUs (AMD EPYC).", "Our DFT code, HSE06 single point (8 atoms, 64 k-points): 24 s on 16 vCPUs (AMD EPYC).", "Our DFT code, r²SCAN single point with band energies (8 atoms, 147 k-points, bands at 4 k-points): 11 s on 4 vCPUs (AMD EPYC).", "Our DFT code, r²SCAN DFPT Γ-point phonons, permittivity and Born charges with their ground state (8 atoms, 100 k-points, 500-point k-mesh for the density and further k-points of its own for the field's response): 59 s on 16 vCPUs (AMD EPYC).", "pydefect, finite-size charge corrections, 13 runs: 2 to 3 s each on 4 vCPUs, summing to 27 s.", "Its runs, timed or not, include those on the perfect crystal, and the semilocal search for the defect's structures."]}}